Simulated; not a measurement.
{"formula": "Fr2Te5", "space_group": "C2/m", "property": "spin–orbit splittings at the band edges", "method": {"name": "r²SCAN with spin–orbit coupling", "program": "dft", "known_error": "In our tests on 11 semiconductors with no atom heavier than tellurium, r²SCAN's split-off energies were typically 5% under the measured ones (in Carrier and Wei, arXiv:cond-mat/0403409), while its gaps are usually too narrow, and its spin splittings have had only one test against measurement (Sakano et al., arXiv:1205.3005)."}, "notes": ["The bands, and so the gap, were made self-consistent with spin–orbit coupling, with no atom moved.", "The crystal has an inversion, which with time reversal keeps every level twofold, so no band's spins are split.", "Coordinates of k are in the reciprocal axes of the conventional cell.", "The remaining notes are on the crystal's structure and ground state.", "Nearly all the compounds of Fr from which the hull is built are copies of like elements' compounds, so a missing competing phase is likelier than usual.", "Without spin–orbit coupling, a narrow gap in r²SCAN+rVV10 of a compound of Sb, Te, Hg or Tl can be too wide as well as too narrow."], "structure": {"cell": {"a": 12.401, "b": 9.539, "c": 5.803, "beta": 118.25}, "sites": [["Fr", "4i", 0.3226, 0, 0.6395], ["Te", "2a", 0, 0, 0], ["Te", "8j", 0.0898, 0.2268, 0.7602]], "relaxed_in": "r²SCAN+rVV10", "starting_structure": "a guess, made by putting other elements into another crystal's structure, with its cell estimated from like compounds, by learned potentials and a fit to DFT's volumes"}, "values": {"r²SCAN_gap_without_the_coupling_eV": 0.79, "r²SCAN_gap_with_the_coupling_eV": 0.7, "valence_top_at": "Γ", "conduction_bottom_at": "zone-boundary point k = (1, 0, −0.5)", "valence_spin_splitting_meV": 0, "valence_spin_splitting_coefficient_α_eV_Å": 0, "conduction_spin_splitting_meV": 0, "conduction_spin_splitting_coefficient_α_eV_Å": 0}, "ground_state": {"method": "r²SCAN+rVV10", "program": "dft", "energy_above_hull_meV_per_atom": 0, "magnetic_order": "none"}, "notes_on_the_results": {"notes": ["Without the coupling, neither edge is a threefold level that lies clear of the other bands, so no split-off energy is given."]}, "run_times": {"this_property": ["r²SCAN single point, 2 runs (7 atoms): 10 s (32 k-points) and 24 s (147 k-points) on 4 vCPUs (AMD EPYC).", "r²SCAN single point with band energies (7 atoms, 90 k-points, bands at 111 k-points): 16 s on 16 vCPUs (AMD EPYC).", "r²SCAN single point with band energies, 2 runs (7 atoms, 90 k-points): 19 s (bands at 8 k-points) and 34 s (bands at 55 k-points) on 4 vCPUs.", "r²SCAN+SOC single point with band energies (7 atoms, 45 k-points, with a search for the band edges over many further k-points): 5.6 min on 16 vCPUs (AMD EPYC).", "Together these used 1.7 vCPU-hours."]}}